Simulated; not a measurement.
{"formula": "CsPbBr3", "space_group": "Pnma", "property": "the band gap in LAK, TASK, mTASK or HLE17, semilocal stand-ins for a hybrid", "method": {"name": "a meta-GGA made for gaps, starting from the crystal as relaxed in r²SCAN+rVV10", "program": "VASP 6.6.1", "settings": {"functional": "mTASK"}, "run_in": "mTASK", "in_general": "Each meta-GGA is self-consistent on the ground state's structure and magnetic order, without spin–orbit coupling. In our tests against measured gaps, mean errors for s–p semiconductors and wide-gap insulators were: TASK +0.1 and −0.5 eV, mTASK +0.4 and +0.5, LAK −0.2 and −2.4, HLE17 −0.3 and −1.7, and r²SCAN −0.6 and −2.5. All were low for oxides with empty d shells, and TASK averaged −0.7 in oxides and fluorides. VASP gives the levels, and our own scripts find the band edges. Any check in GPAW calls Libxc through a wrapper of our own for LAK and HLE17, and makes some of its PAW files afresh.", "caveats": ["With Tl, Pb or Bi, mTASK's gaps lay 1.0 eV over the measured ones on average in our six tests, partly for want of spin–orbit coupling."]}, "notes": ["With Tl, Pb or Bi, mTASK's gaps lay 1.0 eV over the measured ones on average in our six tests, partly for want of spin–orbit coupling."], "structure": {"cell": {"a": 8.434, "b": 11.736, "c": 7.909}, "sites": [["Cs", "4c", 0.0727, 0.25, 0.4746], ["Pb", "4a", 0, 0, 0], ["Br", "4c", 0.4958, 0.25, 0.57], ["Br", "8d", 0.196, 0.5362, 0.6891]], "relaxed_in": "r²SCAN+rVV10", "starting_structure": "a measured one from the Crystallography Open Database"}, "values": {"band_gap_in_mTASK_in_eV": 3.64, "excess_of_the_least_direct_gap_over_the_band_gap_in_mTASK_in_eV": 0}, "notes_on_the_results": {"notes": ["Band gap in mTASK, by VASP, on the structure that r²SCAN+rVV10 gave: 3.64 eV, direct, at Γ.", "Band gap in r²SCAN+rVV10 itself, by our DFT code in the ground state: 2.34 eV, direct, at Γ."]}, "run_times": {"this_calculation": ["VASP, mTASK ground state and band-edge search (20 atoms, 18 k-points): 10 min on 16 vCPUs (Intel Xeon)."]}}